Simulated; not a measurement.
{"formula": "MoS2", "space_group": "R3m", "property": "point defect", "of": {"defect": "W on Mo's site"}, "method": {"name": "r²SCAN+rVV10 supercell at one k-point, searched from several starting structures in PBEsol, corrected for its size, and set against HSE06's band edges, with the energies of the states that are stable or nearly so from a larger supercell of 96 atoms", "program": "VASP 6.6.1, with our DFT code for the band edges and the permittivity, and pydefect 0.10.1 for the correction", "known_error": "This sort of defect wasn't checked systematically, but donors' levels deeper than 0.1 eV were 0.4 eV from measured ones on average, and anion vacancies' 0.6 eV; formation energies were 0.5 eV off for Schottky and Frenkel pairs, nearly all in halides, and a like calculation of neutral oxygen vacancies was 0.8 eV off; those tests had no larger supercell."}, "notes": ["Charges from +2 to 0 were calculated, in a supercell of 48 atoms whose images lie 9.6 Å apart. There, at one mean-value k-point, away from Γ, VASP relaxed ten defect structures with PBEsol, and then, with r²SCAN+rVV10, the best at each charge that the defect held. A relaxation stops, often at its first step in the second functional, once it is predicted to gain under 4 meV more in the first or 8 meV in the second, and that gain is counted. One that runs out of steps may have up to 50 meV left. The size correction (after Kumagai and Oba) uses a static permittivity of 5.9 to 15.0 by axis.", "Only the nearest neighbours are listed, so longer bonds may be left out."], "caution": "Some of these results are doubtful; see the notes after them.", "values": {"host_band_gap_eV": 1.42, "stable_charges": [0], "further_charges_may_be_stable": true, "transition_levels": [], "formation_energy_with_fermi_level_at_valence_band_top_eV": {"0": 0.03}, "formation_energy_with_fermi_level_in_mid_gap_eV": 0.03, "growth_for_these_energies": {"favours_the_defect": "most", "chemical_potentials_from_elements_at_0_K_eV": {"W": -2.75, "Mo": -2.97}, "in_equilibrium_with": ["solid WMoS₄ from the Materials Project"]}}, "structure": {"cell": {"a": 3.175, "c": 18.582}, "sites": [["Mo", "3a", 0, 0, 0], ["S", "3a", 0, 0, 0.2497], ["S", "3a", 0, 0, 0.417]], "relaxed_in": "r²SCAN+rVV10", "starting_structure": "a measured one from the Crystallography Open Database"}, "ground_state": {"method": "r²SCAN+rVV10", "program": "our DFT code", "energy_above_hull_meV_per_atom": 0, "magnetic_order": "none"}, "notes_on_the_results": {"notes": ["Aligned by the mean electrostatic potential, HSE06's valence-band top lies 0.28 eV below r²SCAN+rVV10's, and its conduction-band bottom 0.10 eV above r²SCAN+rVV10's, whose gap is 1.04 eV with the supercell's settings. Unless it is said below, a deep level stays put while those edges move, so its depth changes by that edge's shift.", "With r²SCAN+rVV10, VASP also relaxed the states that are stable or nearly so in a larger supercell, of 96 atoms whose images lie 12.7 Å apart, and corrected them likewise. That changed their energies by 0.00 eV at 0. The results include those changes, while the structures and any other state's energy are the first cell's. Counting from the valence-band top, the first cell alone gave no level in the gap.", "The defect is neutral at every Fermi level, with no level in the gap.", "At a charge of 0, it has 6 S at 2.40 Å, where Mo had 6 S at 2.40 Å.", "Where W has a partly filled d or f shell, its levels are less sure, since r²SCAN misplaces such a shell. No run was made at a negative charge, since the search stops where PBEsol shows no level of the defect's own for more electrons, so such a state isn't ruled out.", "The remaining notes are on the crystal's structure and ground state.", "At its size, the gap in r²SCAN+rVV10 is typically 20 to 40% too narrow, by our tests, and can be under half the real one."]}, "run_times": {"this_property": ["Our DFT code, r²SCAN single point, 2 runs (3 atoms): 2 s (196 k-points) and 3 s (722 k-points) on 4 vCPUs (AMD EPYC).", "Our DFT code, r²SCAN single point with band energies, 3 runs (3 atoms): from 6 s (196 k-points, bands at 38 k-points) to 9 s (196 k-points, bands at 151 k-points) on 4 vCPUs (AMD EPYC), summing to 23 s.", "Our DFT code, HSE06 single point with band energies (3 atoms, 432 k-points, bands at 2 k-points): 18 s on 16 vCPUs (AMD EPYC).", "Our DFT code, r²SCAN DFPT Γ-point phonons, permittivity and Born charges with their ground state (3 atoms, 338 k-points, further k-points of its own for the field's response): 28 s on 4 vCPUs (AMD EPYC).", "pydefect, finite-size charge corrections, 3 runs: 2 s each on 4 vCPUs, summing to 6 s.", "Its runs, timed or not, include those on the perfect crystal, and any on an element, but not those behind its hull of competing phases."]}}